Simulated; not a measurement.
{"material": "Os(0001) on TaN-ended Ta₂N(10−11) (ε-Fe₂N structure)", "family": "metal films on conducting carbides and nitrides", "design": {"metal": "Os(0001)", "substrate": "Ta2N(10-11):TaN"}, "interface": "Os(0001) on TaN-ended Ta₂N(10−11) (ε-Fe₂N structure)", "metal_structure": "hcp", "model": "A clean film on a clean face, at 0 K. It is strained to a common cell with at least six of its atoms to a layer, and never to a smaller one or a multiple of that, even where the two lattices match, so it usually meets the face at many different sites. The work of adhesion is the work to part them, or twice the metal's surface energy if that is less. The contact angle follows from it by the Young–Dupré equation.", "method": "r²SCAN+rVV10 with PAW at 450 eV, in the DFT code. The learned potential PET-MAD searched for the face's reconstruction and the film's placing, and DFT relaxed the lowest that it found, with the ceramic's lower half held and the film's outer layers rigid. There is no dipole correction. Each material's crystal and surface energy, and an insulator's band edges, were calculated once beforehand, and aren't among this design's timed runs.", "check_against_measurements": {"summary": "The work of adhesion was compared with published wetting, mostly read at second hand (Samsonov 1980, Xiao 1996, Nicholas 1998, Frage 2002, and others). Nearly all is of liquid drops, whose works were divided by 0.78, the median ratio of the liquids' measured tensions to the calculated surface energies. Only six pairs on these crystals were scored, too few for a verdict. Changes between Ag, Cu, Co and Ni on TiN were 0.89 J/m² off, against 1.68 for predicting none. The one change of substrate was 2.7 J/m² off, against a single doubtful angle for Co on ZrN, so the least change is supported only for a change of metal. On TiN and TiC, Ag, Cu, Co and Sn came out 0.5 to 1.2 J/m² too high. Pairs that reacted in the laboratory or were disputed were left out, though some are allowed here, such as Co on TiC. The angle was not scored, and the height is unchecked. Those six are all on the rock salt structure. Two that were found later, Cu on Mo₂C and Ag on Ti₂SnC, were missed by 0.1 and 0.2 J/m². The second was calculated to wet fully, so its value is just twice silver's surface energy. The other structures are unchecked, as are films of Sb, Bi and compounds.", "properties": {"work of adhesion": {"bar": "missed, with an error in a change of 1.30 J/m² where at most 0.45 was allowed, on 4 independent changes where 8 were needed", "least_change_taken_as_resolved": "1.5 J/m²"}}}, "known_limit": "The work to part is the strained film's, while the metal's surface energy is the unstrained one. The contact angle, the cap on the work of adhesion and any interface energy therefore mix the two, and may be biased where the strain changes the film's area by over 5%, as it does in this cell. The size of that bias wasn't calculated.", "warnings": ["This face's ending names its highest atoms, or an ionic crystal's highest cation, which needn't make up its whole outer plane."], "work_of_adhesion_J_per_m2": 3.59, "work_to_part_J_per_m2": 3.59, "work_to_part_before_sides_relax_J_per_m2": 5.07, "work_to_part_by_PET_MAD_J_per_m2": 2.93, "given_back_as_sides_relax_J_per_m2": {"film": 0.7, "ceramic": 0.78}, "contact_angle_degrees": 91, "metal_surface_energy_J_per_m2": 3.64, "ceramic_surface_energy_mean_of_both_faces_J_per_m2": 3.28, "first_layer_above_highest_ceramic_atom_angstrom": 2.09, "first_layer_to_nearest_ceramic_atom": {"Os–Ta": {"least_angstrom": 2.47, "mean_angstrom": 2.85, "film_atoms": 12, "film_atoms_near_the_least": 7, "near_means_within_angstrom": 0.35}, "Os–N": {"least_angstrom": 2.08, "mean_angstrom": 3.04, "film_atoms": 12, "film_atoms_near_the_least": 2, "near_means_within_angstrom": 0.35}}, "in_the_top_angstrom_of_a_cell_of_the_bare_face": "2 N and 2 Ta", "area_angstrom2": 70.9, "film_principal_strains": [-0.0333, -0.0531], "angle_as_laid_between_film_shortest_in_plane_bond_and_face_shortest_repeat_degrees": 0.0, "k_mesh": [5, 2, 1], "crystals": ["Ta₂N is indexed in P-31m, with a = 5.279 Å, c = 4.921 Å, as DFT relaxed it. It started from the Materials Project's entry mp-1079438, which PET-MAD relaxed first."], "structure_relaxed_by_PET_MAD": {"cell_angstrom": [[1.931, 4.913, 0.0], [-12.503, 4.913, 0.0], [0.0, 0.0, 28.937]], "elements": ["Ta", "Ta", "Ta", "Ta", "Ta", "Ta", "N", "N", "Ta", "Ta", "N", "N", "Ta", "Ta", "N", "N", "Ta", "Ta", "Ta", "Ta", "Ta", "Ta", "Ta", "Ta", "N", "N", "Ta", "Ta", "N", "N", "Ta", "Ta", "N", "N", "Ta", "Ta", "Ta", "Ta", "Ta", "Ta", "Ta", "Ta", "N", "N", "Ta", "Ta", "N", "N", "Ta", "Ta", "N", "N", "Ta", "Ta", "Os", "Os", "Os", "Os", "Os", "Os", "Os", "Os", "Os", "Os", "Os", "Os", "Os", "Os", "Os", "Os", "Os", "Os", "Os", "Os", "Os", "Os", "Os", "Os", "Os", "Os", "Os", "Os", "Os", "Os", "Os", "Os", "Os", "Os", "Os", "Os", "Os", "Os", "Os", "Os", "Os", "Os", "Os", "Os", "Os", "Os", "Os", "Os"], "positions_angstrom": [[-0.209, 1.63, 5.5], [-5.495, 6.543, 5.5], [-2.83, 2.124, 5.998], [-8.116, 7.037, 5.998], [-5.138, 3.947, 6.497], [-10.424, 8.86, 6.497], [-3.08, 4.065, 6.634], [-10.296, 4.065, 6.634], [-0.985, 4.128, 6.986], [-8.202, 4.128, 6.986], [0.511, 2.659, 7.172], [-6.705, 2.659, 7.172], [-3.323, 6.01, 7.468], [-10.539, 6.01, 7.468], [-1.179, 6.126, 7.834], [-8.396, 6.126, 7.834], [-0.962, 1.324, 8.128], [-6.248, 6.237, 8.128], [-3.303, 3.172, 8.697], [-8.588, 8.086, 8.697], [0.963, 3.393, 9.16], [-6.253, 3.393, 9.16], [-1.378, 5.267, 9.782], [-8.595, 5.267, 9.782], [-1.171, 0.46, 10.05], [-6.457, 5.374, 10.05], [-4.308, 5.491, 10.33], [-11.532, 5.479, 10.324], [-2.828, 3.969, 10.638], [-10.046, 3.96, 10.638], [-1.368, 2.422, 10.963], [-6.65, 7.332, 10.973], [0.759, 2.5, 11.195], [-4.512, 7.4, 11.185], [-4.312, 2.667, 11.454], [-9.614, 7.542, 11.417], [0.564, 4.483, 11.981], [-6.619, 4.444, 11.965], [-2.389, 4.779, 12.591], [-9.69, 4.735, 12.608], [0.566, 1.597, 13.225], [-4.668, 6.499, 13.338], [-2.493, 6.72, 13.392], [-9.798, 6.703, 13.392], [-2.364, 1.761, 13.933], [-7.694, 6.677, 13.733], [1.064, 5.164, 13.902], [-6.189, 5.161, 13.85], [-4.615, 3.714, 14.371], [-10.022, 8.594, 14.281], [-2.545, 3.848, 14.448], [-7.849, 8.646, 14.438], [-0.482, 3.85, 14.649], [-7.679, 3.934, 14.635], [-2.772, 4.557, 16.764], [-1.864, 6.971, 16.824], [-4.367, 6.625, 16.0], [-6.842, 6.188, 16.922], [-3.425, 9.076, 16.853], [-5.892, 8.542, 17.098], [-8.417, 8.251, 16.37], [-11.059, 7.806, 16.731], [-7.455, 10.696, 16.881], [-10.068, 10.271, 16.865], [-12.674, 9.936, 16.921], [-11.743, 12.273, 16.85], [-1.594, 5.502, 19.024], [-0.619, 7.957, 18.977], [-3.186, 7.551, 19.066], [-5.732, 7.103, 19.152], [-4.128, 5.109, 19.014], [-4.76, 9.614, 19.115], [-7.363, 9.195, 19.088], [-9.893, 8.764, 18.955], [-8.302, 6.748, 19.061], [-8.927, 11.239, 19.01], [-11.488, 10.83, 19.095], [-12.469, 8.366, 19.017], [-2.742, 4.546, 21.281], [-1.776, 7.002, 21.281], [-4.343, 6.593, 21.281], [-6.909, 6.184, 21.281], [-3.378, 9.05, 21.281], [-5.944, 8.64, 21.281], [-8.51, 8.231, 21.281], [-11.077, 7.821, 21.281], [-7.545, 10.687, 21.281], [-10.112, 10.278, 21.281], [-12.678, 9.868, 21.281], [-11.713, 12.325, 21.281], [-1.565, 5.501, 23.437], [-0.599, 7.958, 23.437], [-3.166, 7.548, 23.437], [-5.732, 7.139, 23.437], [-4.131, 5.092, 23.437], [-4.767, 9.596, 23.437], [-7.333, 9.186, 23.437], [-9.9, 8.777, 23.437], [-8.299, 6.73, 23.437], [-8.934, 11.233, 23.437], [-11.501, 10.824, 23.437], [-12.466, 8.367, 23.437]]}, "structure_relaxed_by_DFT": {"cell_angstrom": [[1.931, 4.913, 0.0], [-12.503, 4.913, 0.0], [0.0, 0.0, 28.937]], "elements": ["Ta", "Ta", "Ta", "Ta", "Ta", "Ta", "N", "N", "Ta", "Ta", "N", "N", "Ta", "Ta", "N", "N", "Ta", "Ta", "Ta", "Ta", "Ta", "Ta", "Ta", "Ta", "N", "N", "Ta", "Ta", "N", "N", "Ta", "Ta", "N", "N", "Ta", "Ta", "Ta", "Ta", "Ta", "Ta", "Ta", "Ta", "N", "N", "Ta", "Ta", "N", "N", "Ta", "Ta", "N", "N", "Ta", "Ta", "Os", "Os", "Os", "Os", "Os", "Os", "Os", "Os", "Os", "Os", "Os", "Os", "Os", "Os", "Os", "Os", "Os", "Os", "Os", "Os", "Os", "Os", "Os", "Os", "Os", "Os", "Os", "Os", "Os", "Os", "Os", "Os", "Os", "Os", "Os", "Os", "Os", "Os", "Os", "Os", "Os", "Os", "Os", "Os", "Os", "Os", "Os", "Os"], "positions_angstrom": [[-0.209, 1.63, 5.5], [-5.495, 6.543, 5.5], [-2.83, 2.124, 5.998], [-8.116, 7.037, 5.998], [-5.138, 3.947, 6.497], [-10.424, 8.86, 6.497], [-3.08, 4.065, 6.634], [-10.296, 4.065, 6.634], [-0.985, 4.128, 6.986], [-8.202, 4.128, 6.986], [0.511, 2.659, 7.172], [-6.705, 2.659, 7.172], [-3.323, 6.01, 7.468], [-10.539, 6.01, 7.468], [-1.179, 6.126, 7.834], [-8.396, 6.126, 7.834], [-0.962, 1.324, 8.128], [-6.248, 6.237, 8.128], [-3.303, 3.172, 8.697], [-8.588, 8.086, 8.697], [0.963, 3.393, 9.16], [-6.253, 3.393, 9.16], [-1.378, 5.267, 9.782], [-8.595, 5.267, 9.782], [-1.171, 0.46, 10.05], [-6.457, 5.374, 10.05], [-4.305, 5.48, 10.314], [-11.529, 5.476, 10.303], [-2.842, 3.953, 10.618], [-10.058, 3.948, 10.618], [-1.368, 2.417, 10.965], [-6.648, 7.332, 10.971], [0.757, 2.504, 11.173], [-4.519, 7.4, 11.172], [-4.3, 2.631, 11.44], [-9.616, 7.534, 11.395], [0.552, 4.489, 11.973], [-6.636, 4.445, 11.946], [-2.386, 4.751, 12.565], [-9.695, 4.723, 12.597], [0.571, 1.595, 13.178], [-4.664, 6.487, 13.281], [-2.511, 6.675, 13.352], [-9.8, 6.684, 13.35], [-2.377, 1.745, 14.008], [-7.686, 6.679, 13.699], [1.08, 5.168, 13.866], [-6.157, 5.154, 13.808], [-4.627, 3.667, 14.326], [-10.003, 8.588, 14.228], [-2.573, 3.874, 14.459], [-7.861, 8.626, 14.43], [-0.481, 3.806, 14.579], [-7.66, 3.894, 14.543], [-2.799, 4.538, 16.6], [-1.905, 6.983, 16.716], [-4.38, 6.667, 16.018], [-6.903, 6.204, 16.788], [-3.472, 9.106, 16.768], [-5.968, 8.574, 16.992], [-8.491, 8.256, 16.379], [-11.12, 7.829, 16.648], [-7.524, 10.714, 16.803], [-10.11, 10.294, 16.748], [-12.728, 9.97, 16.801], [-11.768, 12.278, 16.763], [-1.633, 5.517, 18.921], [-0.661, 7.975, 18.873], [-3.225, 7.56, 18.977], [-5.782, 7.116, 19.048], [-4.176, 5.113, 18.94], [-4.795, 9.62, 19.002], [-7.397, 9.208, 19.014], [-9.936, 8.783, 18.877], [-8.354, 6.744, 18.949], [-8.982, 11.239, 18.914], [-11.536, 10.835, 18.989], [-12.51, 8.38, 18.954], [-2.784, 4.559, 21.148], [-1.819, 7.015, 21.148], [-4.385, 6.606, 21.148], [-6.952, 6.196, 21.148], [-3.42, 9.062, 21.148], [-5.986, 8.653, 21.148], [-8.553, 8.244, 21.148], [-11.119, 7.834, 21.148], [-7.587, 10.7, 21.148], [-10.154, 10.291, 21.148], [-12.72, 9.881, 21.148], [-11.755, 12.338, 21.148], [-1.607, 5.514, 23.304], [-0.642, 7.97, 23.304], [-3.208, 7.561, 23.304], [-5.774, 7.152, 23.304], [-4.173, 5.104, 23.304], [-4.809, 9.608, 23.304], [-7.376, 9.199, 23.304], [-9.942, 8.789, 23.304], [-8.341, 6.742, 23.304], [-8.977, 11.246, 23.304], [-11.543, 10.837, 23.304], [-12.508, 8.38, 23.304]]}, "run_times": ["search of a film's placings with PET-MAD (102 atoms): 93 s on 16 vCPUs (AMD EPYC).", "r²SCAN+rVV10 relaxation of a slab, 5 runs (48 to 102 atoms): 82 to 491 s each on 16 vCPUs (AMD EPYC)."]}